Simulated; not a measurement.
{"formula": "HfMn4Ga", "space_group": "F-43m", "property": "optical response and colour of a metal", "method": {"name": "r²SCAN", "program": "dft", "known_error": "In our tests on 21 metals, its reflectance near 633 nm missed the measured one by 4 percentage points in the median, but by 19 to 28 in copper, TiN and AuAl₂, and in an earlier test by 38 in VN."}, "notes": ["The spectrum is that of independent particles, without local fields or spin–orbit coupling. The free electrons' damping isn't calculated, but taken as 0.1 eV. The transitions between bands are smeared by 0.1 eV, and their lifetimes, which would smooth peaks and dips, are left out.", "A reflectance is a flat surface's at normal incidence, and the colour is that of its mirror reflection in daylight. They and ε are means over polarisations. The film is free-standing and has that mean ε, and the sunlight is AM1.5G. The sphere is far smaller than the wavelength, and a value for a range is a mean over photon energy.", "These are the figures of the magnetic order that is given, and can change much with that order. The plasma energy and colour can be far off if the moments are false. Its magnetic order, with its orbitals, has less symmetry than the structure, and so adds to any difference between polarisations. Domains, or warmth, would average that part out.", "The lowest plasmon is taken as the first energy at which ε₁ rises through zero with an ε₂ under 2, or under 5 if that zero is sharp. The strongest peak of energy loss can lie far higher. Over 8 eV ε₁ often grazes zero, so the plasmon can be many eV wide, and another zero could have counted. Its energy hasn't been tested against measurement.", "The remaining notes are on the crystal's structure and ground state.", "r²SCAN can give a metal moments that are too large, or that the real one lacks, and can choose the wrong order."], "caution": "The crystal's structure or ground state is in some doubt; see the notes after the results.", "structure": {"cell": {"a": 7.013}, "sites": [["Hf", "4a", 0, 0, 0], ["Mn", "16e", 0.6234, 0.6234, 0.6234], ["Ga", "4c", 0.25, 0.25, 0.25]], "relaxed_in": "r²SCAN", "starting_structure": "a calculated one from the Alexandria database"}, "values": {"unscreened_plasma_energy_of_free_electrons_eV": 2.02, "polarisation_of_plasmon_and_onset": "in the direction in which the crystal conducts best", "lowest_plasmon_eV": 16.36, "interband_onset_eV": null, "reflectance_percent": {"450 nm": 52, "550 nm": 62, "633 nm": 64, "650 nm": 64}, "permittivity_at_633_nm": {"ε1": -6.4, "ε2": 30}, "interband_ε2": {"0.5 eV": 82, "0.75 eV": 56, "1 eV": 47, "1.25 eV": 45, "1.5 eV": 43, "2 eV": 28, "3 eV": 16, "5 eV": 9.5}, "plasmonic_quality_−ε1/ε2_at_633_nm": 0.21, "colour_CIELAB": {"L*": 82, "a*": 0, "b*": 7, "C*": 7}, "sunlight_absorbed_by_an_opaque_piece_percent": 38, "daylight_through_a_10_nm_film_percent": 18, "width_of_hyperbolic_range_eV": null, "absorption_of_a_small_sphere_in_water_um2_per_um3": {"400 to 700 nm": 13, "700 to 1350 nm": 3.2}, "mean_interband_ε2_from_800_to_2500_nm": 51}, "ground_state": {"method": "r²SCAN", "program": "dft", "energy_above_hull_meV_per_atom": 126, "magnetic_order": "antiferromagnetic"}, "notes_on_the_results": {"notes": ["The free electrons' plasma energy is 2.02 eV (2.3 along a, 2.3 along b and 1.4 along c). The plasmon is given for light polarised in the direction in which the crystal conducts best. That polarisation's ε₁ first rises through zero at 0.16 eV, but with an ε₂ of 219 that is too damped to count as a plasmon. The lowest zero that is sharp, or has little loss, is the plasmon at 16.36 eV.", "For light polarised in the direction in which the crystal conducts best, the ε₂ of the transitions between bands is already over 1 at 0.3 eV, the lowest energy that is looked at, so no onset is given. A clear window, in which it stays under 1 just above the plasmon, is looked for only where the plasmon lies under 5 eV.", "The absorption of a small sphere of it in water has no strong, clear peak between 0.5 and 5 eV, but rises to 56 μm² per μm³ by 5 eV. The sphere's plasmon needs ε₁ near −3.5 and a small ε₂.", "From 1.44 eV to 1.71 eV, ε₁ is negative for one polarisation and positive for another. But to count as hyperbolic it has to be larger in size than ε₂ in both, and no such range is 0.05 eV wide. Within that stretch it comes nearest at 1.56 eV, where ε is −3.5 + 39i along a and 12 + 46i along c.", "The order of its spins splits polarisations that the structure makes alike, so its contrast between polarisations and any hyperbolic range may owe something to that order, and aren't given as values.", "The remaining notes are on the crystal's structure and ground state.", "In its magnetic order, a distortion strains the crystal by up to 0.9% and shifts atoms by up to 0.03 Å, which is averaged out in the structure that is given."]}, "run_times": {"this_property": ["r²SCAN single point with independent-particle optics (12 atoms, 490 k-points, 245-point k-mesh for the optics, 204 bands, k·p interpolation between the k-points, spin-polarised): 75 s on 16 vCPUs (AMD EPYC)."]}}